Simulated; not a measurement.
{"formula": "Sr2Pd4InBi3", "space_group": "P-4m2", "property": "optical response and colour of a metal", "method": {"name": "r²SCAN+rVV10", "program": "dft", "known_error": "In our tests on 21 metals, its reflectance near 633 nm missed the measured one by 4 percentage points in the median, but by 19 to 28 in copper, TiN and AuAl₂, and in an earlier test by 38 in VN."}, "notes": ["The spectrum is that of independent particles, without local fields or spin–orbit coupling. The free electrons' damping isn't calculated, but taken as 0.1 eV. The transitions between bands are smeared by 0.1 eV, and their lifetimes, which would smooth peaks and dips, are left out.", "A reflectance is a flat surface's at normal incidence, and the colour is that of its mirror reflection in daylight. They and ε are means over polarisations. The film is free-standing and has that mean ε, and the sunlight is AM1.5G. The sphere is far smaller than the wavelength, and a value for a range is a mean over photon energy. The dip is the lowest clear local minimum from 390 to 750 nm, and its place is only rough.", "The lowest plasmon is taken as the first energy at which ε₁ rises through zero with an ε₂ under 2, or under 5 if that zero is sharp. The strongest peak of energy loss can lie far higher. Over 8 eV ε₁ often grazes zero, so the plasmon can be many eV wide, and another zero could have counted. Its energy hasn't been tested against measurement."], "values": {"unscreened_plasma_energy_of_free_electrons_eV": 4.37, "least_unscreened_plasma_energy_over_polarisations_eV": 3.2, "polarisation_of_plasmon_and_onset": "across c", "lowest_plasmon_eV": 11.1, "interband_onset_eV": null, "reflectance_percent": {"450 nm": 28, "550 nm": 52, "633 nm": 63, "650 nm": 65}, "permittivity_at_633_nm": {"ε1": -7.4, "ε2": 8.1}, "dip_in_reflectance": {"wavelength_nm": 460, "reflectance_percent": 28}, "interband_ε2": {"0.5 eV": 76, "0.75 eV": 42, "1 eV": 24, "1.25 eV": 21, "1.5 eV": 17, "2 eV": 7.4, "3 eV": 7.6, "5 eV": 6.8}, "plasmonic_quality_−ε1/ε2_at_633_nm": 0.92, "colour_CIELAB": {"L*": 77, "a*": 5, "b*": 26, "C*": 26}, "sunlight_absorbed_by_an_opaque_piece_percent": 39, "daylight_through_a_10_nm_film_percent": 53, "width_of_hyperbolic_range_eV": 0.0, "absorption_of_a_small_sphere_in_water_um2_per_um3": {"400 to 700 nm": 30, "700 to 1350 nm": 5.9}, "mean_interband_ε2_from_800_to_2500_nm": 33}, "structure": {"cell": {"a": 4.704, "c": 11.051}, "sites": [["Sr", "2g", 0, 0.5, 0.2399], ["Pd", "1a", 0, 0, 0], ["Pd", "1b", 0.5, 0.5, 0], ["Pd", "2g", 0, 0.5, 0.628], ["In", "1c", 0.5, 0.5, 0.5], ["Bi", "1d", 0, 0, 0.5], ["Bi", "2g", 0, 0.5, 0.8717]], "relaxed_in": "r²SCAN+rVV10", "starting_structure": "a calculated one from the Alexandria database"}, "ground_state": {"method": "r²SCAN+rVV10", "program": "dft", "energy_above_hull_meV_per_atom": 50, "magnetic_order": "none"}, "notes_on_the_results": {"notes": ["The free electrons' plasma energy is 4.37 eV (4.9 across c and 3.2 along c). The plasmon is given for light polarised across c, where the crystal conducts best. That polarisation's ε₁ first rises through zero at 2.45 eV, but with an ε₂ of 5.7 that is too damped to count as a plasmon. The lowest zero that is sharp, or has little loss, is the plasmon at 11.10 eV. By axis, the lowest plasmons are: none under 8 eV (a zero at 2.45 eV is too damped) across c and 2.63 eV along c.", "Up to 8 eV, the mean ε₂ of the transitions between bands has local peaks of 8.3 at 3.2 eV and 5.7 at 6.9 eV. For light polarised across c, the ε₂ of the transitions between bands is already over 1 at 0.3 eV, the lowest energy that is looked at, so no onset is given. A clear window, in which it stays under 1 just above the plasmon, is looked for only where the plasmon lies under 5 eV.", "At 633 nm, by axis, ε is −6.2 + 8.0i across c and −9.8 + 8.1i along c. Depending on the polarisation, it reflects 60% across c and 70% along c, a contrast of 10 points.", "Between 0.5 and 5 eV, a small sphere of it in water absorbs with its most prominent peak at 2.38 eV, where its cross-section for each volume is 47 μm² per μm³ and ε is −3.5 + 3.9i for the polarisation that absorbs most. By 5 eV that cross-section has risen further, to 65. The sphere's plasmon needs ε₁ near −3.5 and a small ε₂.", "From 6.13 eV to 6.85 eV, ε₁ is negative for one polarisation and positive for another, and that is the widest of several such stretches. But to count as hyperbolic it has to be larger in size than ε₂ in both, and no such range is 0.05 eV wide. Within that stretch it comes nearest at 6.79 eV, where ε is −0.39 + 5.5i across c and 0.44 + 6.0i along c."]}, "run_times": {"this_property": ["r²SCAN+rVV10 single point with independent-particle optics (10 atoms, 256 k-points, 128-point k-mesh for the optics, 177 bands, k·p interpolation between the k-points): 2.5 min on 4 vCPUs (AMD EPYC)."]}}